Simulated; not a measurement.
{"subject": "A step of wet etching: the Si–N bond of Si(NHSiH₃)F₂–NHSiH₃, attacked in water by F⁻, with 3 further water molecules", "context": "The cluster is a free molecule that stands for one site of silicon nitride, with no lattice to hold it. The etchant is met in ammonium fluoride and buffered HF. Clusters and etchants are crossed systematically, so this needn't be a workable etch, and one step's rate isn't a film's etch rate.", "cluster_smiles": "F[Si:1](F)(N[SiH3])[NH:2][SiH3]", "etchant_smiles": "[F-:3]", "numbered_atoms": "1 is the centre, 2 leaves it, and 3 or an atom like it attacks. Protons on N, O, S and halogens are free to move, so the names are of the starting forms.", "total_charge": -1, "method": {"search": "A learned potential (OrbMol-v2), with a correction for the solvent that we fitted to DFT, searched at random for the complexes, intermediates and saddles, with protons passing directly or by way of the other molecules. It kept only paths on which the named etchant breaks the named bond, though a water may bind the centre too, and which leave the cluster's other bonds whole. So an attack by another of the molecules, on another bond or on a capping group may be faster. Most of that search ran on a quicker network that we taught to copy the potential, which then refined the lowest. All structures are closed shells, so no path by way of radicals, or of the solid's own electrons and holes, was searched.", "structures_and_vibrations": "B3LYP-D4 in PySCF, in a C-PCM continuum of water with SMD's radii (but at least 2 Å for metals), then converged the lowest candidates, followed each saddle downhill to both its ends by relaxations in short steps, and gave the vibrations, by differences of its forces. Its basis is def2-SVP on H to F, and def2-TZVP on heavier atoms without the main groups' f functions, with diffuse functions on N, chalcogens and halogens. Every structure, vibration and energy here is from DFT or beyond. ", "energies": "Final energies are single points by PySCF, in the def2-TZVPD basis with density fitting, in SMD's continuum of water at 25 °C, with SMD18's radii for Br and I and at least 2 Å for each metal. Elements past Kr have def2's scalar-relativistic core potentials, and there is no other relativity, no spin–orbit coupling and no counterpoise correction. The second continuum is C-PCM, with 1.2 times the van der Waals radii (1.32 Å for H, and at least 2.4 Å for metals) and no surface tensions. The values in a vacuum are on the same structures. There most ions with two or more negative charges don't bind their last electrons, which only the basis holds in. CCSD(T) is a composite estimate of its basis limit in a vacuum, with ωB97M-V's solvation energy added: Hartree–Fock in quadruple zeta, MP2's correlation extrapolated from triple and quadruple zeta (both by PySCF), and Psi4's DLPNO-CCSD(T) less its local MP2 in triple zeta, with its normal cut-offs, but for a tight one on pairs and looser ones on triples. The bases are jun-cc-pV(n+d)Z for H, B to F and Al to Cl, cc-pwCVnZ for the d block, and aug-cc-pwCVnZ less its highest diffuse shell for the heavier p block, with core potentials from Cu on. The d block's outer cores and the heavier p block's d shells are correlated, and other cores are frozen. On 14 small reactions of ours, the local approximation was 0.014 eV (0.6% of their mean size) from canonical CCSD(T) on average, and at most 0.04 eV (3%), and bound every complex a little too weakly.", "charges_and_bond_orders": "Charges, Wiberg's bond orders (both in intrinsic atomic orbitals) and frontier levels are ωB97M-V's in SMD. Atoms are numbered by their lines in that point's own structure, and angles are in degrees.", "free_energies": "A free energy adds to each method's energy the zero-point and thermal terms of a rigid rotor and harmonic oscillator, with Grimme's free-rotor entropy for soft modes, at 1 mol/L. Each state is the lowest arrangement that was found for it, with no symmetry number or entropy of conformers, so values are for one bond. Changes of conformer and of hydrogen bonds, the moves of protons away from an intermediate's centre or within the reactants' and products' complexes, and a metal's uptake of water are all taken to be fast.", "barriers_and_rates": "The barrier is the largest rise in free energy along the path, from the separate reactants, their complex, or any intermediate that is reached before that rise's top. B3LYP-D4, with estimated thermal terms, judges which minima off the path are so reached. But where such a minimum seemed deep enough to raise the barrier, and its way in lay within about 30 kJ/mol of that top, ωB97M-V at 25 °C settles it for all methods. Every method's barrier is along the path that is lowest by ωB97M-V, which needn't be its own lowest. Rates are Eyring's, with no tunnelling or recrossing. The continuum is that of pure water at 25 °C at every temperature, which is a rough stand-in for a hot or concentrated bath, and its own entropy is counted in the energy. Bringing molecules together costs a gas's entropy here, so a barrier from the separate reactants probably grows too fast with temperature, by roughly 15 kJ/mol in 100 K, and these rates give no reliable activation energy."}, "known_errors": "These calculations missed their check against measurements, in every method. On 31 measured rates of molecules in water, ωB97M-V's barriers are 13 kJ/mol (17%) off on average, which is over a hundredfold in rate. It orders 49 of 53 clearly different pairs of molecules' rates rightly, but its differences are about as far off as the measured ones are large. Against 19 etch rates of Si, Ge and their compounds, each taken as one site's barrier, it's 27 kJ/mol (30%) off, and orders only 16 of 21 clear pairs rightly, so it doesn't predict selectivities. Its 22 activation energies are 30 kJ/mol (51%) too low on average. No molecule tested an oxidation, fluoride's attack on Si, or any bond of Si or Ge but Si–O, and nothing tested HfO₂, ZrO₂, a low-k film or any III–V compound but AlN. For Si–N bonds, ωB97M-V's barriers are 38 kJ/mol (40%) too low on average against six etch rates of silicon nitride, and they wrongly make it faster than silica in dilute HF. In our own tests, three new searches in place of the one, with an earlier and less thorough way of following them up, moved 102 barriers by 4 kJ/mol (6%) on average, 13 of them by over 10, and by at most 26. Converging and vibrating the structures again in a triple-zeta basis on every atom moved 21 smaller cases' barriers by 1.2 kJ/mol (1.4%) on average, and by at most 4. The forces leave out the grid's response. Adding it, on a finer grid, moved 34 structures' free energies by 0.3 kJ/mol on average (0.4% of a typical barrier), and by at most 3.", "separate_reactants": {"about": "The zero of every level is the cluster alone at 1 mol/L, and the etchant together with its waters at 1 mol/L, each in the continuum.", "cluster": {"centre": "Si2", "centre's_charge": 1.96, "centre's_neighbours": [{"atoms": "Si2–N6", "group": "NH(Si), which leaves", "length_ang": 1.686, "bond_order": 0.83, "charge": -1.21, "hydrogen_bonds_accepted": 0}, {"atoms": "Si2–F1", "group": "F", "length_ang": 1.614, "bond_order": 0.62, "charge": -0.58, "hydrogen_bonds_accepted": 0, "angle_from_the_leaving_atom": 106}, {"atoms": "Si2–F3", "group": "F", "length_ang": 1.614, "bond_order": 0.62, "charge": -0.58, "hydrogen_bonds_accepted": 0, "angle_from_the_leaving_atom": 114}, {"atoms": "Si2–N4", "group": "NH(Si)", "length_ang": 1.686, "bond_order": 0.83, "charge": -1.21, "hydrogen_bonds_accepted": 0, "angle_from_the_leaving_atom": 114}], "highest_filled_eV": -10.273, "lowest_empty_eV": 0.793}, "etchant_with_its_waters": {"molecules": "F⁻ + 3 H₂O", "highest_filled_eV": -11.043, "imaginary_modes_counted_as_real_per_cm": ["44i"]}}, "mechanism": "associative: the centre takes a new group, and the bond breaks afterwards", "lowest_path_found": [{"point": "the reactants' complex", "molecules": "Si₃H₈N₂F₂ + F⁻ + 3 H₂O", "free_energy_at_25_C_kJ_per_mol": {"ωB97M-V": 24.8, "PBE0-D3(BJ)": 23.6, "r²SCAN-D4": 18.5, "LC-ωPBE-D3(BJ)": 30.1, "CCSD(T)": 26.7, "ωB97M-V in C-PCM": 24.5}, "energy_without_thermal_terms_by_ωB97M-V_kJ_per_mol": -37.1, "centre": "Si2", "centre's_charge": 1.94, "centre's_neighbours": [{"atoms": "Si2–N6", "group": "NH(Si), which leaves", "length_ang": 1.681, "bond_order": 0.85, "charge": -1.22, "hydrogen_bonds_accepted": 0}, {"atoms": "Si2–F1", "group": "F", "length_ang": 1.619, "bond_order": 0.61, "charge": -0.59, "hydrogen_bonds_accepted": 0, "angle_from_the_leaving_atom": 114}, {"atoms": "Si2–F3", "group": "F", "length_ang": 1.618, "bond_order": 0.62, "charge": -0.58, "hydrogen_bonds_accepted": 0, "angle_from_the_leaving_atom": 108}, {"atoms": "Si2–N4", "group": "NH(Si)", "length_ang": 1.688, "bond_order": 0.83, "charge": -1.21, "hydrogen_bonds_accepted": 0, "angle_from_the_leaving_atom": 113}]}, {"point": "saddle 1", "what": "Between the two ends of its descents, Si2–O11 forms and H25 moves from O11 to F8.", "unstable_mode_per_cm": "89i", "that_mode_mostly_changes": ["Si2–O11"], "free_energy_at_25_C_kJ_per_mol": {"ωB97M-V": 50.6, "PBE0-D3(BJ)": 55.3, "r²SCAN-D4": 44.9, "LC-ωPBE-D3(BJ)": 60.7, "CCSD(T)": 57.8, "ωB97M-V in C-PCM": 42.8}, "energy_without_thermal_terms_by_ωB97M-V_kJ_per_mol": -24.0, "centre": "Si2", "centre's_charge": 1.91, "centre's_neighbours": [{"atoms": "Si2–N6", "group": "NH(Si), which leaves", "length_ang": 1.698, "bond_order": 0.81, "charge": -1.21, "hydrogen_bonds_accepted": 0}, {"atoms": "Si2–F1", "group": "F", "length_ang": 1.649, "bond_order": 0.56, "charge": -0.6, "hydrogen_bonds_accepted": 0, "angle_from_the_leaving_atom": 100}, {"atoms": "Si2–F3", "group": "F", "length_ang": 1.623, "bond_order": 0.61, "charge": -0.59, "hydrogen_bonds_accepted": 0, "angle_from_the_leaving_atom": 115}, {"atoms": "Si2–N4", "group": "NH(Si)", "length_ang": 1.7, "bond_order": 0.8, "charge": -1.2, "hydrogen_bonds_accepted": 0, "angle_from_the_leaving_atom": 124}, {"atoms": "Si2–O11", "group": "OH₂", "length_ang": 2.458, "bond_order": 0.16, "charge": -0.75, "hydrogen_bonds_accepted": 1, "angle_from_the_leaving_atom": 83}]}, {"point": "intermediate 1", "what": "an adduct", "molecules": "Si₃H₉N₂OF₂⁻ + HF + 2 H₂O", "free_energy_at_25_C_kJ_per_mol": {"ωB97M-V": 20.9, "PBE0-D3(BJ)": 21.4, "r²SCAN-D4": 13.9, "LC-ωPBE-D3(BJ)": 24.8, "CCSD(T)": 26.6, "ωB97M-V in C-PCM": 9.5}, "energy_without_thermal_terms_by_ωB97M-V_kJ_per_mol": -58.2, "centre": "Si2", "centre's_charge": 1.86, "centre's_neighbours": [{"atoms": "Si2–N6", "group": "NH(Si), which leaves", "length_ang": 1.761, "bond_order": 0.69, "charge": -1.17, "hydrogen_bonds_accepted": 1}, {"atoms": "Si2–F1", "group": "F", "length_ang": 1.762, "bond_order": 0.42, "charge": -0.64, "hydrogen_bonds_accepted": 0, "angle_from_the_leaving_atom": 89}, {"atoms": "Si2–F3", "group": "F", "length_ang": 1.715, "bond_order": 0.48, "charge": -0.66, "hydrogen_bonds_accepted": 0, "angle_from_the_leaving_atom": 91}, {"atoms": "Si2–N4", "group": "NH(Si)", "length_ang": 1.735, "bond_order": 0.75, "charge": -1.19, "hydrogen_bonds_accepted": 0, "angle_from_the_leaving_atom": 123}, {"atoms": "Si2–O10", "group": "OH", "length_ang": 1.699, "bond_order": 0.66, "charge": -0.88, "hydrogen_bonds_accepted": 1, "angle_from_the_leaving_atom": 118}]}, {"point": "saddle 2", "what": "Between the two ends of its descents, H24 moves from F8 to O11 and H25 moves from O11 to N6.", "unstable_mode_per_cm": "1024i", "that_mode_mostly_changes": ["O11–H25", "N6–H25"], "free_energy_at_25_C_kJ_per_mol": {"PBE0-D3(BJ)": 45.4, "r²SCAN-D4": 33.9, "LC-ωPBE-D3(BJ)": 47.2, "CCSD(T)": 61.1, "ωB97M-V in C-PCM": 45.3}, "energy_without_thermal_terms_by_ωB97M-V_kJ_per_mol": -18.6, "centre": "Si2", "centre's_charge": 1.88, "centre's_neighbours": [{"atoms": "Si2–N6", "group": "NH₂(Si), which leaves", "length_ang": 1.821, "bond_order": 0.58, "charge": -1.05, "hydrogen_bonds_accepted": 0}, {"atoms": "Si2–F1", "group": "F", "length_ang": 1.763, "bond_order": 0.43, "charge": -0.63, "hydrogen_bonds_accepted": 1, "angle_from_the_leaving_atom": 87}, {"atoms": "Si2–F3", "group": "F", "length_ang": 1.711, "bond_order": 0.48, "charge": -0.64, "hydrogen_bonds_accepted": 0, "angle_from_the_leaving_atom": 90}, {"atoms": "Si2–N4", "group": "NH(Si)", "length_ang": 1.722, "bond_order": 0.77, "charge": -1.19, "hydrogen_bonds_accepted": 0, "angle_from_the_leaving_atom": 120}, {"atoms": "Si2–O10", "group": "OH", "length_ang": 1.671, "bond_order": 0.73, "charge": -0.91, "hydrogen_bonds_accepted": 0, "angle_from_the_leaving_atom": 116}], "other_changing_bonds": [{"atoms": "N6–H25", "length_ang": 1.254, "bond_order": 0.47}, {"atoms": "F8–H24", "length_ang": 1.275, "bond_order": 0.3}, {"atoms": "O11–H24", "length_ang": 1.102, "bond_order": 0.55}, {"atoms": "O11–H25", "length_ang": 1.27, "bond_order": 0.38}]}, {"point": "intermediate 2", "what": "an adduct", "molecules": "Si₃H₁₀N₂OF₂ + F⁻ + 2 H₂O", "free_energy_at_25_C_kJ_per_mol": {"ωB97M-V": 9.8, "PBE0-D3(BJ)": 13.7, "r²SCAN-D4": 3.2, "LC-ωPBE-D3(BJ)": 13.7, "CCSD(T)": 16.1, "ωB97M-V in C-PCM": 8.2}, "energy_without_thermal_terms_by_ωB97M-V_kJ_per_mol": -74.6, "note": "It's the same molecule as intermediate 4, but for its conformer and any protons away from the centre, with a like group named as the one that leaves. So no saddle need be crossed between them.", "centre": "Si2", "centre's_charge": 1.89, "centre's_neighbours": [{"atoms": "Si2–N6", "group": "NH₂(Si), which leaves", "length_ang": 1.965, "bond_order": 0.44, "charge": -0.96, "hydrogen_bonds_accepted": 0}, {"atoms": "Si2–F1", "group": "F", "length_ang": 1.648, "bond_order": 0.58, "charge": -0.6, "hydrogen_bonds_accepted": 0, "angle_from_the_leaving_atom": 87}, {"atoms": "Si2–F3", "group": "F", "length_ang": 1.708, "bond_order": 0.5, "charge": -0.63, "hydrogen_bonds_accepted": 0, "angle_from_the_leaving_atom": 176}, {"atoms": "Si2–N4", "group": "NH(Si)", "length_ang": 1.714, "bond_order": 0.79, "charge": -1.19, "hydrogen_bonds_accepted": 0, "angle_from_the_leaving_atom": 92}, {"atoms": "Si2–O10", "group": "OH", "length_ang": 1.677, "bond_order": 0.68, "charge": -0.88, "hydrogen_bonds_accepted": 1, "angle_from_the_leaving_atom": 86}]}, {"point": "saddle 3", "what": "Between the two ends of its descents, Si2–F8 forms.", "unstable_mode_per_cm": "113i", "that_mode_mostly_changes": ["Si2–F8"], "free_energy_at_25_C_kJ_per_mol": {"ωB97M-V": 46.6, "PBE0-D3(BJ)": 56.4, "r²SCAN-D4": 41.6, "LC-ωPBE-D3(BJ)": 53.0, "CCSD(T)": 59.2, "ωB97M-V in C-PCM": 44.5}, "energy_without_thermal_terms_by_ωB97M-V_kJ_per_mol": -30.0, "centre": "Si2", "centre's_charge": 1.88, "centre's_neighbours": [{"atoms": "Si2–N6", "group": "NH₂(Si), which leaves", "length_ang": 1.955, "bond_order": 0.43, "charge": -0.95, "hydrogen_bonds_accepted": 0}, {"atoms": "Si2–F1", "group": "F", "length_ang": 1.677, "bond_order": 0.56, "charge": -0.62, "hydrogen_bonds_accepted": 0, "angle_from_the_leaving_atom": 150}, {"atoms": "Si2–F3", "group": "F", "length_ang": 1.693, "bond_order": 0.52, "charge": -0.62, "hydrogen_bonds_accepted": 0, "angle_from_the_leaving_atom": 84}, {"atoms": "Si2–N4", "group": "NH(Si)", "length_ang": 1.732, "bond_order": 0.72, "charge": -1.2, "hydrogen_bonds_accepted": 0, "angle_from_the_leaving_atom": 102}, {"atoms": "Si2–F8", "group": "F", "length_ang": 2.551, "bond_order": 0.12, "charge": -0.68, "hydrogen_bonds_accepted": 2, "angle_from_the_leaving_atom": 70}, {"atoms": "Si2–O11", "group": "OH", "length_ang": 1.699, "bond_order": 0.65, "charge": -0.93, "hydrogen_bonds_accepted": 0, "angle_from_the_leaving_atom": 87}]}, {"point": "intermediate 3", "what": "an adduct", "molecules": "Si₃H₁₀N₂OF₃⁻ + 2 H₂O", "free_energy_at_25_C_kJ_per_mol": {"ωB97M-V": 3.6, "PBE0-D3(BJ)": 14.2, "r²SCAN-D4": -0.3, "LC-ωPBE-D3(BJ)": 10.8, "CCSD(T)": 12.4, "ωB97M-V in C-PCM": 0.8}, "energy_without_thermal_terms_by_ωB97M-V_kJ_per_mol": -86.3, "note": "It's the same molecule as intermediate 5, but for its conformer and any protons away from the centre, with a like group named as the one that leaves. So no saddle need be crossed between them.", "centre": "Si2", "centre's_charge": 1.88, "centre's_neighbours": [{"atoms": "Si2–N6", "group": "NH₂(Si), which leaves", "length_ang": 2.062, "bond_order": 0.36, "charge": -0.93, "hydrogen_bonds_accepted": 0}, {"atoms": "Si2–F1", "group": "F", "length_ang": 1.727, "bond_order": 0.49, "charge": -0.65, "hydrogen_bonds_accepted": 0, "angle_from_the_leaving_atom": 84}, {"atoms": "Si2–F3", "group": "F", "length_ang": 1.702, "bond_order": 0.51, "charge": -0.65, "hydrogen_bonds_accepted": 0, "angle_from_the_leaving_atom": 173}, {"atoms": "Si2–N4", "group": "NH(Si)", "length_ang": 1.816, "bond_order": 0.6, "charge": -1.17, "hydrogen_bonds_accepted": 1, "angle_from_the_leaving_atom": 90}, {"atoms": "Si2–F8", "group": "F", "length_ang": 1.72, "bond_order": 0.48, "charge": -0.64, "hydrogen_bonds_accepted": 0, "angle_from_the_leaving_atom": 85}, {"atoms": "Si2–O10", "group": "OH", "length_ang": 1.752, "bond_order": 0.56, "charge": -0.89, "hydrogen_bonds_accepted": 1, "angle_from_the_leaving_atom": 89}]}, {"point": "saddle 4", "what": "Between the two ends of its descents, Si2–N6 breaks.", "unstable_mode_per_cm": "107i", "that_mode_mostly_changes": ["Si2–N6"], "free_energy_at_25_C_kJ_per_mol": {"ωB97M-V": 7.0, "PBE0-D3(BJ)": 21.2, "r²SCAN-D4": 4.7, "LC-ωPBE-D3(BJ)": 20.5, "CCSD(T)": 15.7, "ωB97M-V in C-PCM": 3.5}, "energy_without_thermal_terms_by_ωB97M-V_kJ_per_mol": -73.2, "centre": "Si2", "centre's_charge": 1.91, "centre's_neighbours": [{"atoms": "Si2–N6", "group": "NH₂(Si), which leaves", "length_ang": 2.563, "bond_order": 0.15, "charge": -0.97, "hydrogen_bonds_accepted": 0}, {"atoms": "Si2–F1", "group": "F", "length_ang": 1.706, "bond_order": 0.5, "charge": -0.64, "hydrogen_bonds_accepted": 0, "angle_from_the_leaving_atom": 86}, {"atoms": "Si2–F3", "group": "F", "length_ang": 1.673, "bond_order": 0.54, "charge": -0.63, "hydrogen_bonds_accepted": 0, "angle_from_the_leaving_atom": 176}, {"atoms": "Si2–N4", "group": "NH(Si)", "length_ang": 1.762, "bond_order": 0.7, "charge": -1.19, "hydrogen_bonds_accepted": 0, "angle_from_the_leaving_atom": 82}, {"atoms": "Si2–F8", "group": "F", "length_ang": 1.717, "bond_order": 0.47, "charge": -0.61, "hydrogen_bonds_accepted": 1, "angle_from_the_leaving_atom": 85}, {"atoms": "Si2–O10", "group": "OH", "length_ang": 1.727, "bond_order": 0.63, "charge": -0.88, "hydrogen_bonds_accepted": 1, "angle_from_the_leaving_atom": 79}]}, {"point": "the products' complex", "molecules": "Si₂H₅NOF₃⁻ + SiH₅N + 2 H₂O", "free_energy_at_25_C_kJ_per_mol": {"ωB97M-V": -32.6, "PBE0-D3(BJ)": -25.9, "r²SCAN-D4": -38.9, "LC-ωPBE-D3(BJ)": -22.8, "CCSD(T)": -29.6, "ωB97M-V in C-PCM": -37.6}, "energy_without_thermal_terms_by_ωB97M-V_kJ_per_mol": -112.1, "centre": "Si2", "centre's_charge": 1.95, "centre's_neighbours": [{"atoms": "Si2–N6", "group": "NH₂(Si), which leaves", "length_ang": 3.916, "bond_order": 0, "charge": -1.0, "hydrogen_bonds_accepted": 1}, {"atoms": "Si2–F1", "group": "F", "length_ang": 1.711, "bond_order": 0.49, "charge": -0.66, "hydrogen_bonds_accepted": 0}, {"atoms": "Si2–F3", "group": "F", "length_ang": 1.73, "bond_order": 0.47, "charge": -0.65, "hydrogen_bonds_accepted": 0}, {"atoms": "Si2–N4", "group": "NH(Si)", "length_ang": 1.742, "bond_order": 0.72, "charge": -1.19, "hydrogen_bonds_accepted": 1}, {"atoms": "Si2–F8", "group": "F", "length_ang": 1.653, "bond_order": 0.58, "charge": -0.61, "hydrogen_bonds_accepted": 0}, {"atoms": "Si2–O10", "group": "OH", "length_ang": 1.668, "bond_order": 0.7, "charge": -0.9, "hydrogen_bonds_accepted": 1}]}], "barrier": {"at_25_C_kJ_per_mol": {"ωB97M-V": 63.3, "PBE0-D3(BJ)": 61.9, "r²SCAN-D4": 60.4, "LC-ωPBE-D3(BJ)": 64.5, "CCSD(T)": 69.9, "ωB97M-V in C-PCM": 60.3}, "range_over_the_methods_kJ_per_mol": 9.6, "that_range_as_percent_of_ωB97M-V's_barrier": 15, "by_ωB97M-V_it_runs": "from intermediate 6, a side well that is reached more easily than that top, to saddle 1", "its_parts_by_ωB97M-V_kJ_per_mol": {"energy_in_a_vacuum": 50.0, "the_continuum": 17.1, "zero_point_energy": -2.7, "thermal_enthalpy": -1.3, "minus_T_times_entropy": 0.2}, "the_same_rise_by_the_structures'_B3LYP-D4_kJ_per_mol": 51.5}, "rates": [{"celsius": 25, "barrier_by_ωB97M-V_kJ_per_mol": 63.3, "log10_of_the_rate_per_second_with_1_mol_per_L_of_etchant": {"ωB97M-V": 1.7, "PBE0-D3(BJ)": 1.9, "r²SCAN-D4": 2.2, "LC-ωPBE-D3(BJ)": 1.5, "CCSD(T)": 0.6, "ωB97M-V in C-PCM": 2.2}, "log10_of_the_dilute_rate_constant_from_the_separate_reactants_by_ωB97M-V_L_per_mol_s": 3.9}, {"celsius": 80, "barrier_by_ωB97M-V_kJ_per_mol": 64.0, "log10_of_the_rate_per_second_with_1_mol_per_L_of_etchant": {"ωB97M-V": 3.4, "PBE0-D3(BJ)": 2.8, "r²SCAN-D4": 3.9, "LC-ωPBE-D3(BJ)": 2.2, "CCSD(T)": 2.0, "ωB97M-V in C-PCM": 3.8}}], "another_path": {"mechanism": "associative: the centre takes a new group, and the bond breaks afterwards", "points": ["the reactants' complex", "saddle 1", "intermediate 1", "saddle 2", "intermediate 2", {"point": "intermediate 4", "what": "an adduct", "molecules": "Si₃H₁₀N₂OF₂ + F⁻ + 2 H₂O", "free_energy_at_25_C_kJ_per_mol": {"PBE0-D3(BJ)": 19.5, "r²SCAN-D4": 9.0, "LC-ωPBE-D3(BJ)": 18.3, "CCSD(T)": 23.6, "ωB97M-V in C-PCM": 18.5}, "energy_without_thermal_terms_by_ωB97M-V_kJ_per_mol": -70.1, "note": "It's the same molecule as intermediate 2, but for its conformer and any protons away from the centre, with a like group named as the one that leaves. So no saddle need be crossed between them.", "centre": "Si2", "centre's_charge": 1.89, "centre's_neighbours": [{"atoms": "Si2–N6", "group": "NH(Si), which leaves", "length_ang": 1.716, "bond_order": 0.79, "charge": -1.18, "hydrogen_bonds_accepted": 0}, {"atoms": "Si2–F1", "group": "F", "length_ang": 1.695, "bond_order": 0.51, "charge": -0.65, "hydrogen_bonds_accepted": 0, "angle_from_the_leaving_atom": 94}, {"atoms": "Si2–F3", "group": "F", "length_ang": 1.749, "bond_order": 0.44, "charge": -0.62, "hydrogen_bonds_accepted": 1, "angle_from_the_leaving_atom": 90}, {"atoms": "Si2–N4", "group": "NH₂(Si)", "length_ang": 1.862, "bond_order": 0.53, "charge": -0.98, "hydrogen_bonds_accepted": 0, "angle_from_the_leaving_atom": 119}, {"atoms": "Si2–O10", "group": "OH", "length_ang": 1.672, "bond_order": 0.72, "charge": -0.88, "hydrogen_bonds_accepted": 1, "angle_from_the_leaving_atom": 125}]}, {"point": "saddle 5", "what": "Between the two ends of its descents, Si2–F8 forms.", "unstable_mode_per_cm": "112i", "that_mode_mostly_changes": ["Si2–F8"], "free_energy_at_25_C_kJ_per_mol": {"ωB97M-V": 49.4, "PBE0-D3(BJ)": 60.1, "r²SCAN-D4": 44.5, "LC-ωPBE-D3(BJ)": 57.0, "CCSD(T)": 61.7, "ωB97M-V in C-PCM": 48.6}, "energy_without_thermal_terms_by_ωB97M-V_kJ_per_mol": -29.7, "centre": "Si2", "centre's_charge": 1.88, "centre's_neighbours": [{"atoms": "Si2–N6", "group": "NH(Si), which leaves", "length_ang": 1.731, "bond_order": 0.72, "charge": -1.2, "hydrogen_bonds_accepted": 0}, {"atoms": "Si2–F1", "group": "F", "length_ang": 1.678, "bond_order": 0.56, "charge": -0.62, "hydrogen_bonds_accepted": 0, "angle_from_the_leaving_atom": 108}, {"atoms": "Si2–F3", "group": "F", "length_ang": 1.698, "bond_order": 0.51, "charge": -0.61, "hydrogen_bonds_accepted": 0, "angle_from_the_leaving_atom": 98}, {"atoms": "Si2–N4", "group": "NH₂(Si)", "length_ang": 1.961, "bond_order": 0.43, "charge": -0.95, "hydrogen_bonds_accepted": 0, "angle_from_the_leaving_atom": 102}, {"atoms": "Si2–F8", "group": "F", "length_ang": 2.547, "bond_order": 0.12, "charge": -0.69, "hydrogen_bonds_accepted": 2, "angle_from_the_leaving_atom": 172}, {"atoms": "Si2–O10", "group": "OH", "length_ang": 1.695, "bond_order": 0.66, "charge": -0.94, "hydrogen_bonds_accepted": 0, "angle_from_the_leaving_atom": 98}], "other_imaginary_modes_counted_as_real_per_cm": ["15i"]}, {"point": "intermediate 5", "what": "an adduct", "molecules": "Si₃H₁₀N₂OF₃⁻ + 2 H₂O", "free_energy_at_25_C_kJ_per_mol": {"ωB97M-V": 0.3, "PBE0-D3(BJ)": 12.1, "r²SCAN-D4": -1.7, "LC-ωPBE-D3(BJ)": 7.5, "CCSD(T)": 9.9, "ωB97M-V in C-PCM": -2.1}, "energy_without_thermal_terms_by_ωB97M-V_kJ_per_mol": -88.4, "note": "It's the same molecule as intermediate 3, but for its conformer and any protons away from the centre, with a like group named as the one that leaves. So no saddle need be crossed between them.", "centre": "Si2", "centre's_charge": 1.88, "centre's_neighbours": [{"atoms": "Si2–N6", "group": "NH(Si), which leaves", "length_ang": 1.798, "bond_order": 0.61, "charge": -1.18, "hydrogen_bonds_accepted": 0}, {"atoms": "Si2–F1", "group": "F", "length_ang": 1.724, "bond_order": 0.5, "charge": -0.65, "hydrogen_bonds_accepted": 0, "angle_from_the_leaving_atom": 175}, {"atoms": "Si2–F3", "group": "F", "length_ang": 1.733, "bond_order": 0.48, "charge": -0.62, "hydrogen_bonds_accepted": 1, "angle_from_the_leaving_atom": 96}, {"atoms": "Si2–N4", "group": "NH₂(Si)", "length_ang": 2.025, "bond_order": 0.38, "charge": -0.94, "hydrogen_bonds_accepted": 0, "angle_from_the_leaving_atom": 91}, {"atoms": "Si2–F8", "group": "F", "length_ang": 1.723, "bond_order": 0.48, "charge": -0.64, "hydrogen_bonds_accepted": 0, "angle_from_the_leaving_atom": 89}, {"atoms": "Si2–O10", "group": "OH", "length_ang": 1.752, "bond_order": 0.57, "charge": -0.9, "hydrogen_bonds_accepted": 1, "angle_from_the_leaving_atom": 91}]}, "intermediate 3", "saddle 4", "the products' complex"], "barrier_at_25_C_kJ_per_mol": {"ωB97M-V": 63.3, "PBE0-D3(BJ)": 65.7, "r²SCAN-D4": 60.4, "LC-ωPBE-D3(BJ)": 64.5, "CCSD(T)": 70.5, "ωB97M-V in C-PCM": 63.6}}, "other_minima": [{"point": "intermediate 6", "what": "an adduct", "molecules": "Si₃H₈N₂F₃⁻ + 3 H₂O", "free_energy_at_25_C_kJ_per_mol": {"ωB97M-V": -12.7, "PBE0-D3(BJ)": -5.6, "r²SCAN-D4": -15.5, "LC-ωPBE-D3(BJ)": -3.8, "CCSD(T)": -8.8, "ωB97M-V in C-PCM": -15.0}, "energy_without_thermal_terms_by_ωB97M-V_kJ_per_mol": -91.1, "centre": "Si2", "centre's_charge": 1.9, "centre's_neighbours": [{"atoms": "Si2–N6", "group": "NH(Si), which leaves", "length_ang": 1.748, "bond_order": 0.71, "charge": -1.18, "hydrogen_bonds_accepted": 1}, {"atoms": "Si2–F1", "group": "F", "length_ang": 1.652, "bond_order": 0.58, "charge": -0.61, "hydrogen_bonds_accepted": 0, "angle_from_the_leaving_atom": 117}, {"atoms": "Si2–F3", "group": "F", "length_ang": 1.751, "bond_order": 0.44, "charge": -0.62, "hydrogen_bonds_accepted": 1, "angle_from_the_leaving_atom": 89}, {"atoms": "Si2–N4", "group": "NH(Si)", "length_ang": 1.726, "bond_order": 0.76, "charge": -1.19, "hydrogen_bonds_accepted": 0, "angle_from_the_leaving_atom": 125}, {"atoms": "Si2–F8", "group": "F", "length_ang": 1.724, "bond_order": 0.47, "charge": -0.65, "hydrogen_bonds_accepted": 0, "angle_from_the_leaving_atom": 91}]}], "net_reaction": {"about": "That bond's reaction with the neutral reagent, between separate molecules in the continuum with no explicit water, each at 1 mol/L but for water, which is pure. Against eight measured equilibria, ωB97M-V's net reactions are 28 kJ/mol (109%) too favourable for the four in which HF replaces a borate's OH, and 6 (47%) off on average for the rest. Against the NBS tables (Wagman et al., J. Phys. Chem. Ref. Data 11, Suppl. 2, 1982), ωB97M-V in SMD hydrates a lone HF 14 kJ/mol (43%) too weakly, and a water 4 kJ/mol (16%) too strongly, which by itself makes the side with HF too high.", "smiles": "F + F[Si](F)(N[SiH3])N[SiH3] >> F[Si](F)(F)N[SiH3] + N[SiH3]", "free_energy_at_25_C_kJ_per_mol": {"ωB97M-V": -54.6, "PBE0-D3(BJ)": -50.3, "r²SCAN-D4": -60.8, "LC-ωPBE-D3(BJ)": -46.9, "CCSD(T)": -56.7, "ωB97M-V in C-PCM": -57.0}, "energy_without_thermal_terms_by_ωB97M-V_kJ_per_mol": -46.4}, "other_saddles_or_held_points": {"about": "These are the structures' own B3LYP-D4 energies, with no thermal terms, above the reactants' complex. None is on the paths above.", "list": [{"between": ["the reactants' complex", "intermediate 6"], "is_a_saddle": true, "energy_kJ_per_mol": 14.5, "changing_bonds_ang": ["Si–F 2.70"]}, {"between": ["the reactants' complex", "an adduct"], "is_a_saddle": true, "energy_kJ_per_mol": 15.8, "changing_bonds_ang": ["Si–O 2.79"]}, {"between": ["intermediate 1", "an adduct"], "is_a_saddle": true, "energy_kJ_per_mol": 16.3, "changing_bonds_ang": ["F–H 1.26", "O–H 1.28", "O–H 1.11", "O–H 1.15"]}, {"between": ["intermediate 3", "intermediate 1"], "is_a_saddle": true, "energy_kJ_per_mol": 45.3, "changing_bonds_ang": ["Si–F 2.56", "F–H 1.58"]}, {"between": ["intermediate 3", "an adduct"], "is_a_saddle": true, "energy_kJ_per_mol": 57.5, "changing_bonds_ang": ["N–H 1.30", "O–H 1.22", "O–H 1.38", "O–H 1.09"]}]}, "starts_in_the_search": 8751, "series": ["SiF–NHSiH₃, with F or NHSiH₃ on the centre, in which what changes is the number of NHSiH₃ groups on the centre", "Si(NHSiH₃)F₂–NHSiH₃ with each etchant"], "structures_ang": {"the separate cluster": ["F 1.047 -1.564 2.110", "Si 0.684 -1.222 0.575", "F 1.247 -2.531 -0.185", "N -0.971 -1.162 0.260", "Si -2.126 0.134 0.426", "N 1.510 0.198 0.194", "Si 1.306 1.330 -1.116", "H -1.381 -2.060 -0.014", "H -3.137 -0.185 1.464", "H -2.832 0.370 -0.856", "H -1.376 1.348 0.819", "H 2.313 0.393 0.799", "H 1.155 2.708 -0.588", "H 0.088 0.936 -1.858", "H 2.475 1.307 -2.031"], "the reactants' complex": ["F 0.612 -2.440 -1.402", "Si 1.068 -1.221 -0.439", "F 2.469 -1.815 0.111", "N 1.257 0.151 -1.403", "Si 1.999 0.345 -2.965", "N 0.044 -0.980 0.872", "Si -0.091 -1.825 2.382", "F -1.719 1.202 0.601", "O -1.979 0.503 -1.923", "O -2.754 0.839 2.967", "O 0.420 2.586 0.056", "H 1.057 1.038 -0.906", "H 1.050 0.949 -3.933", "H 3.190 1.227 -2.879", "H 2.407 -0.995 -3.447", "H -0.629 -0.197 0.756", "H -1.487 -2.277 2.608", "H 0.302 -0.967 3.529", "H 0.804 -3.005 2.332", "H -1.048 0.351 -2.152", "H -1.936 0.775 -0.969", "H -3.163 -0.038 2.944", "H -2.379 0.968 2.055", "H 0.917 2.716 0.877", "H -0.412 2.111 0.328"], "saddle 1": ["F 1.828 -2.130 0.320", "Si 1.004 -0.974 -0.521", "F 1.604 -1.313 -1.990", "N -0.583 -1.525 -0.261", "Si -1.101 -2.825 0.763", "N 1.643 0.421 0.205", "Si 2.810 0.503 1.483", "F 0.160 2.733 -0.601", "O -1.884 2.136 0.854", "O -2.897 0.586 -1.252", "O -0.165 0.648 -1.952", "H -1.340 -0.966 -0.656", "H -0.583 -4.140 0.305", "H -2.583 -2.848 0.718", "H -0.666 -2.646 2.173", "H 1.209 1.325 -0.033", "H 3.045 1.941 1.765", "H 2.350 -0.154 2.735", "H 4.098 -0.131 1.103", "H -2.369 2.948 1.063", "H -1.087 2.431 0.323", "H -2.060 0.602 -1.758", "H -2.673 1.129 -0.462", "H 0.287 0.691 -2.807", "H -0.045 1.556 -1.519"], "intermediate 1": ["F 0.322 -1.580 -0.317", "Si -0.602 -0.382 0.587", "F -1.451 0.810 1.482", "N -1.836 -1.573 0.852", "Si -1.843 -3.210 0.323", "N -0.572 0.654 -0.837", "Si -0.235 0.099 -2.447", "F 3.544 2.052 -1.435", "O 1.689 2.158 2.363", "O 0.682 -0.252 1.692", "O 1.463 2.595 -0.312", "H -2.641 -1.273 1.397", "H -1.822 -3.369 -1.155", "H -3.108 -3.824 0.814", "H -0.721 -4.025 0.864", "H -1.251 1.415 -0.797", "H 1.207 -0.190 -2.644", "H -0.604 1.207 -3.370", "H -1.009 -1.099 -2.862", "H 1.283 1.263 2.216", "H 1.582 2.551 0.673", "H 2.674 2.264 -0.958", "H 1.047 2.644 2.902", "H 1.423 -0.837 1.477", "H 0.779 1.901 -0.507"], "saddle 2": ["F 0.036 0.238 1.494", "Si -0.983 0.447 0.070", "F -1.909 0.598 -1.361", "N -1.083 2.142 0.361", "Si -1.831 3.334 -0.639", "N 0.406 -0.229 -0.895", "Si 2.059 0.345 -0.546", "F 2.388 -3.669 -1.449", "O 0.688 -2.323 2.294", "O -2.073 -0.680 0.650", "O 0.445 -2.715 -0.467", "H -0.604 2.489 1.189", "H -3.297 3.142 -0.790", "H -1.251 3.401 -2.006", "H -1.610 4.652 0.015", "H 0.202 -0.142 -1.896", "H 2.052 1.765 -0.136", "H 2.834 0.192 -1.799", "H 2.650 -0.500 0.512", "H -1.847 -1.046 1.516", "H 0.467 -1.381 2.141", "H 0.531 -2.768 0.512", "H -0.036 -2.662 2.842", "H 1.350 -3.162 -0.909", "H 0.417 -1.468 -0.701"], "intermediate 2": ["F -0.104 1.872 2.052", "Si -0.040 1.323 0.500", "F 0.465 2.866 -0.030", "N 1.399 0.591 -0.076", "Si 2.698 1.376 -0.906", "N -0.720 -0.386 1.192", "Si -2.432 -0.438 1.743", "F -0.569 -2.406 -0.612", "O -1.637 -0.712 -2.298", "O -1.478 1.423 -0.357", "O 1.962 -2.516 -0.167", "H 1.524 -0.419 0.024", "H 3.376 2.415 -0.088", "H 2.281 2.014 -2.182", "H 3.697 0.324 -1.228", "H 0.986 -2.518 -0.389", "H -2.796 0.851 2.361", "H -2.536 -1.523 2.745", "H -3.279 -0.742 0.576", "H 2.415 -2.504 -1.022", "H -1.230 -1.402 -1.710", "H -1.599 2.254 -0.841", "H -1.668 0.076 -1.721", "H -0.614 -1.150 0.471", "H -0.103 -0.668 1.962"], "saddle 3": ["F -0.976 1.787 -0.456", "Si -0.551 0.214 -0.060", "F -0.534 0.688 1.566", "N -2.004 -0.723 0.045", "Si -2.933 -1.072 1.448", "N 0.805 -1.071 0.516", "Si 1.178 -2.394 -0.642", "F 1.736 1.341 0.016", "O 1.864 1.724 -2.506", "O 1.482 3.507 1.408", "O -0.101 -0.150 -1.657", "H -2.330 -1.140 -0.824", "H -2.137 -1.748 2.511", "H -3.539 0.134 2.077", "H -4.039 -1.984 1.053", "H 0.594 -1.424 1.456", "H 1.850 -3.449 0.159", "H 2.117 -1.902 -1.666", "H -0.067 -2.947 -1.201", "H 1.892 1.672 -1.505", "H 1.505 2.601 -2.705", "H 1.553 2.666 0.874", "H 0.534 3.613 1.573", "H 1.619 -0.443 0.618", "H 0.480 0.500 -2.098"], "intermediate 3": ["F -0.264 -1.250 2.579", "Si -0.099 -0.863 0.904", "F -1.280 -2.026 0.523", "N 0.223 -0.360 -0.812", "Si 1.596 -0.851 -1.726", "N 1.397 0.391 1.570", "Si 1.007 2.136 1.613", "F 1.146 -2.045 0.788", "O -1.959 -1.259 -2.390", "O -1.237 0.455 1.095", "O -3.220 0.727 -0.769", "H -0.074 0.595 -1.016", "H 1.555 -2.295 -2.071", "H 1.604 -0.083 -3.003", "H 2.911 -0.593 -1.067", "H 2.232 0.219 1.000", "H 0.523 2.569 0.290", "H 0.046 2.392 2.703", "H 2.268 2.862 1.915", "H 1.648 0.060 2.508", "H -1.735 -0.920 -3.269", "H -1.659 0.443 1.964", "H -1.174 -1.024 -1.820", "H -2.516 0.654 -0.076", "H -2.937 0.066 -1.433"], "saddle 4": ["F 1.488 2.020 0.113", "Si 0.747 0.882 -0.919", "F 1.508 1.421 -2.307", "N -0.738 1.830 -0.945", "Si -2.252 1.389 -1.609", "N -0.314 -0.071 1.211", "Si 0.290 0.694 2.655", "F -0.089 -0.394 -1.709", "O 1.626 -2.809 0.419", "O 1.935 -0.286 -0.465", "O -0.934 -2.856 -0.719", "H -0.712 2.703 -0.425", "H -3.189 2.531 -1.415", "H -2.210 1.093 -3.067", "H -2.880 0.200 -0.960", "H -0.145 -1.076 1.149", "H 1.761 0.528 2.703", "H -0.083 2.126 2.617", "H -0.268 0.115 3.910", "H 1.768 -1.889 0.065", "H 2.266 -3.364 -0.050", "H -1.307 0.085 1.032", "H 2.607 0.103 0.111", "H -0.068 -3.000 -0.276", "H -0.809 -1.975 -1.120"], "the products' complex": ["F -1.682 2.227 -1.118", "Si -1.351 0.551 -1.215", "F -1.052 -1.146 -1.366", "N 0.186 0.861 -1.974", "Si 1.164 -0.308 -2.801", "N -0.910 -1.946 1.770", "Si 0.806 -1.876 2.069", "F -2.704 0.358 -2.144", "O 1.864 1.642 0.423", "O -1.574 0.416 0.433", "O -0.338 2.133 2.112", "H 0.341 1.830 -2.254", "H 1.782 -1.287 -1.874", "H 0.443 -1.067 -3.856", "H 2.262 0.446 -3.465", "H -1.506 -1.954 2.600", "H 1.489 -1.761 0.761", "H 1.069 -0.680 2.902", "H 1.354 -3.065 2.780", "H 1.350 1.336 -0.352", "H -0.871 1.558 1.504", "H 1.170 1.872 1.080", "H -1.223 -2.694 1.148", "H -1.372 -0.471 0.841", "H -0.698 3.025 1.997"], "intermediate 4": ["F -1.979 -1.205 0.950", "Si -0.856 -0.555 -0.140", "F 0.384 0.170 -1.138", "N 0.276 -0.218 1.299", "Si 2.041 -0.588 1.132", "N -0.694 -2.023 -1.014", "Si 0.238 -2.328 -2.439", "F 0.234 2.312 1.914", "O -2.396 2.408 1.723", "O -1.919 0.682 -0.510", "O 0.875 2.955 -0.564", "H -0.101 -0.697 2.125", "H 2.189 -1.854 0.393", "H 2.690 0.541 0.446", "H 2.552 -0.726 2.513", "H 0.804 2.072 -0.966", "H -0.057 -3.724 -2.854", "H -0.117 -1.429 -3.567", "H 1.702 -2.213 -2.220", "H -1.417 2.451 1.872", "H -2.454 1.817 0.947", "H -1.577 1.325 -1.148", "H 0.218 0.833 1.555", "H 0.643 2.785 0.386", "H -1.279 -2.794 -0.695"], "saddle 5": ["F -0.929 0.677 -1.817", "Si -0.234 -0.142 -0.528", "F 1.278 0.366 -1.110", "N 0.677 -0.121 1.208", "Si 2.426 -0.525 1.280", "N -0.106 -1.810 -0.975", "Si -1.245 -3.059 -0.666", "F -0.239 2.230 0.400", "O -2.792 2.427 0.361", "O -1.702 -0.228 0.316", "O 1.720 3.265 -0.939", "H 0.123 -0.692 1.854", "H 2.700 -1.662 0.381", "H 3.198 0.678 0.918", "H 2.723 -0.914 2.679", "H 2.076 2.461 -1.347", "H -0.694 -4.320 -1.231", "H -1.495 -3.286 0.784", "H -2.572 -2.822 -1.296", "H -3.066 2.769 -0.502", "H -1.791 2.467 0.354", "H -2.268 0.563 0.245", "H 0.511 0.861 1.487", "H 0.949 2.913 -0.413", "H 0.752 -2.096 -1.442"], "intermediate 5": ["F 1.632 -0.200 2.418", "Si 0.451 -0.154 1.163", "F 0.044 -1.796 1.538", "N 1.007 1.784 0.978", "Si 0.439 2.610 -0.508", "N -0.777 0.057 -0.133", "Si -2.467 0.184 0.107", "F -0.701 0.403 2.318", "O -0.699 -3.448 -0.534", "O 1.671 -0.592 -0.016", "O 1.199 -2.130 -2.148", "H 0.667 2.279 1.810", "H 1.197 3.892 -0.563", "H -0.991 2.947 -0.396", "H 0.790 1.835 -1.710", "H 0.835 -1.545 -2.829", "H -2.876 1.469 0.735", "H -3.132 0.119 -1.227", "H -3.078 -0.896 0.937", "H 1.392 -1.532 -1.372", "H -0.515 -2.883 0.245", "H 2.508 -0.839 0.399", "H 2.029 1.828 1.047", "H -0.108 -3.063 -1.218", "H -0.519 -0.327 -1.039"], "intermediate 6": ["F -3.243 0.446 -0.452", "Si -1.608 0.212 -0.462", "F -1.673 -0.006 1.273", "N -0.587 1.592 -0.284", "Si 0.160 2.507 -1.540", "N -1.051 -1.438 -0.617", "Si -1.122 -2.657 0.618", "F -1.597 0.413 -2.174", "O 1.819 -1.015 -0.910", "O 2.572 0.629 1.155", "O 0.459 0.519 2.980", "H -0.314 1.841 0.664", "H -0.807 3.227 -2.409", "H 1.020 3.529 -0.884", "H 1.031 1.693 -2.430", "H -1.079 -1.800 -1.570", "H -0.785 -3.950 -0.036", "H -2.460 -2.808 1.248", "H -0.131 -2.415 1.693", "H 0.844 -1.136 -0.815", "H 1.923 -0.524 -1.740", "H 2.331 0.029 0.406", "H 3.393 0.265 1.516", "H -0.310 0.300 2.420", "H 1.215 0.546 2.351"]}, "run_times": ["search by a learned potential (OrbMol-v2) plus a model of solvation (25 atoms): 821 s on 32 vCPUs (AMD EPYC).", "convergence of saddles, with the descents to their ends, by B3LYP-D4 in C-PCM water, in PySCF, 12 runs (25 atoms): 71 to 836 s each on 8 vCPUs (AMD EPYC, Intel Xeon).", "relaxation of the lowest candidates by B3LYP-D4 in C-PCM water, in PySCF, 8 runs (25 atoms): 313 to 464 s each on 8 vCPUs (AMD EPYC, Intel Xeon).", "vibrations by B3LYP-D4 in C-PCM water, in PySCF, 14 runs (15 to 25 atoms): 170 to 1,050 s each on 16 vCPUs (AMD EPYC, Intel Xeon).", "def2-TZVPD single points in PySCF, in four functionals in SMD water, and in ωB97M-V also in C-PCM and a vacuum, 19 runs (2 to 25 atoms): 11 to 1,229 s each on 4 vCPUs (AMD EPYC, Intel Xeon).", "search by a learned potential (OrbMol-v2) plus a model of solvation, 3 runs (10 to 15 atoms): 97 to 170 s each on 16 vCPUs (AMD EPYC, Intel Xeon).", "relaxation of the lowest candidates by B3LYP-D4 in C-PCM water, in PySCF, 5 runs (2 to 15 atoms): 12 to 218 s each on 4 vCPUs (AMD EPYC, Intel Xeon).", "vibrations by B3LYP-D4 in C-PCM water, in PySCF, 4 runs (2 to 10 atoms): 7 to 110 s each on 4 vCPUs (AMD EPYC, Intel Xeon).", "search by a learned potential (OrbMol-v2) plus a model of solvation, 3 runs (2 to 10 atoms): 11 to 213 s each on 4 vCPUs (AMD EPYC)."]}